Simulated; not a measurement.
{"formula": "ThOS", "space_group": "P4/nmm", "property": "electronic permittivity and Born charges", "method": {"name": "HSE06 perturbation theory, with the ions held, on the structure from r²SCAN", "program": "dft", "known_error": "In our tests of HSE06 on 19 crystals without moments, the electronic permittivity was typically 2% from the measured one, and at worst 35% too low."}, "notes": ["The indices and the reflectance, at normal incidence, hold well below the gap and above the vibrations, and the polarisability is by Clausius and Mossotti's relation. A single permittivity is a mean over directions, and the single index and the reflectance follow from the mean electronic permittivity. The principal indices are listed lowest first, and the birefringence is their spread.", "Tensors have x along a and y in the plane of a and b, and a Born tensor is that of the atom at its site's listed position, with a row for each direction of the field.", "The structure's stability wasn't tested in HSE06.", "The values leave out spin–orbit coupling.", "The remaining notes are on the crystal's structure and ground state.", "The gap in r²SCAN is typically 20 to 30% too narrow, by our tests.", "With spin–orbit coupling a gap in r²SCAN is usually too narrow, so it needn't be nearer the real one than the gap without."], "structure": {"origin_choice": 2, "cell": {"a": 3.977, "c": 6.772}, "sites": [["Th", "2c", 0.25, 0.25, 0.1995], ["O", "2a", 0.75, 0.25, 0], ["S", "2c", 0.25, 0.25, 0.6393]], "relaxed_in": "r²SCAN", "starting_structure": "a measured one from the Crystallography Open Database"}, "values": {"electronic_permittivity": 6.32, "refractive_index": 2.51, "principal_refractive_indices": [2.465, 2.538, 2.538], "birefringence": 0.073, "reflectance_below_the_gap": 0.186, "electronic_polarisability_Å3_per_formula_unit": 8.18, "electronic_permittivity_tensor": [[6.44, 0, 0], [0, 6.44, 0], [0, 0, 6.08]], "born_charges_e": [{"site": "Th", "mean": 5.73, "tensor": [[5.74, 0, 0], [0, 5.74, 0], [0, 0, 5.7]]}, {"site": "O", "mean": -3.17, "tensor": [[-2.99, 0, 0], [0, -2.99, 0], [0, 0, -3.52]]}, {"site": "S", "mean": -2.56, "tensor": [[-2.75, 0, 0], [0, -2.75, 0], [0, 0, -2.18]]}]}, "ground_state": {"method": "r²SCAN", "program": "dft", "energy_above_hull_meV_per_atom": 0, "magnetic_order": "none"}, "run_times": {"this_property": ["HSE06 single point (6 atoms, 75 k-points): 8 s on 16 vCPUs (AMD EPYC).", "HSE06 DFPT permittivity and Born charges with their ground state (6 atoms, 75 k-points, 144-point k-mesh for the field's response in a reduced basis, 600-point k-mesh for the sum of the electric susceptibility, 18-point k-mesh for the exact exchange in that response): 5.4 min on 16 vCPUs (AMD EPYC).", "Together these used 89 vCPU-minutes."]}}